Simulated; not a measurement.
{"formula": "SrCN2", "space_group": "R-3m", "property": "relaxed structure and ground state", "method": {"name": "r²SCAN+rVV10", "program": "dft", "in_general": "The crystal is relaxed with density functional theory in a plane-wave PAW code, using r²SCAN+rVV10, with spin. That is r²SCAN, a meta-GGA functional, with the nonlocal rVV10 term for dispersion forces. DFT starts from a learned potential's guess (PET-MAD or PET-OMat) where that lies near the starting structure, and from the starting structure too where the guess goes far. A few collinear magnetic orders are tried wherever a moment survives, and the relaxation keeps the starting symmetry unless such an order lowers it. All this is at 0 K, for perfectly ordered crystals, without zero-point energy, spin–orbit coupling or a Hubbard U."}, "structure": {"cell": {"a": 3.947, "c": 15.091}, "sites": [["Sr", "3a", 0, 0, 0], ["C", "3b", 0, 0, 0.5], ["N", "6c", 0, 0, 0.4185]], "relaxed_in": "r²SCAN+rVV10", "starting_structure": "a measured one from the Crystallography Open Database", "before_relaxation": {"space_group": "R-3m", "cell": {"a": 3.973, "c": 15.028}, "sites": [["Sr", "3a", 0, 0, 0], ["C", "3b", 0, 0, 0.5], ["N", "6c", 0, 0, 0.418]]}}, "values": {"volume_Å3_per_atom": 16.97, "density_g_per_cm3": 3.12, "formation_energy_eV_per_atom": -1.01, "cohesive_energy_eV_per_atom": 5.82, "band_gap_eV": 3.46, "least_direct_gap_eV": 4.42, "magnetic_order": "none"}, "measured": ["Measured at an unlisted temperature: a = 3.973 Å and c = 15.028 Å (Liao and Dronskowski, Acta Crystallographica E, 2004; COD 2204347). The relaxed volume is 0.9% smaller. In the measured cell, the relaxed fractional coordinates put every atom within 0.01 Å of its measured place."], "notes_on_the_results": {"notes": ["Relaxed SrCN₂: space group R-3m, 4 atoms in the primitive cell, 16.97 Å³ per atom, 3.12 g/cm³", "Neighbours: Sr has 6 N at 2.62 Å [SrN₆ octahedron, angles 82 to 98°]. C has 2 N at 1.23 Å (180° apart). N has 1 C at 1.23 Å and 3 Sr at 2.62 Å. The shortest Sr–Sr distance is 3.95 Å.", "Formation energy: −1.010 eV per atom, from fcc Sr (space group Fm-3m, ferromagnetic in r²SCAN+rVV10, unlike the real metal; the moments lower it by about 8 meV per atom), graphite (space group P6_3/mmc) and N₂ molecules.", "Magnetism: no moments survive from a start with parallel spins.", "Band gap (r²SCAN+rVV10): 3.46 eV, indirect, from the zone-boundary point k = (0, 0, 1.5) to Γ. The least direct gap is 4.42 eV, at a point near k = (0.02, 0, 0.67). Here k is in the reciprocal axes of the conventional cell."]}, "run_times": {"this_calculation": ["r²SCAN+rVV10 single point, 2 runs (4 atoms): 3 s (196 k-points, spin-polarised) and 4 s (675 k-points) on 4 vCPUs.", "r²SCAN+rVV10 relaxation (4 atoms, 196 k-points, 7 steps): 5 s on 4 vCPUs (AMD EPYC 9R45).", "r²SCAN+rVV10 single point with band energies, 3 runs (4 atoms, 196 k-points): from 3 s (bands at 13 k-points) to 10 s (bands at 15 k-points) on 4 vCPUs, summing to 18 s.", "Together these used 2.0 vCPU-minutes."]}}